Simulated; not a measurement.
{"material": "Hf₂Ni on SiGe(110)", "family": "metallic compounds on silicon and germanium", "design": {"semiconductor": "SiGe", "face": "(110)", "contact": "Hf2Ni"}, "name": "Hf₂Ni on SiGe(110)", "semiconductor": "SiGe", "semiconductor_face": "(110)", "contact": "Hf2Ni", "contact_structure": "relaxed from COD 1524523", "contact_space_group": "I4/mcm", "spin": "none, so any magnetic order is left out", "terminating_element": null, "segregated_element": null, "method": "Periodic cells of alternating semiconductor and contact, each with two interfaces and its own orientation of the contact, which takes the strain. The learned potential PET-MAD chose each cell's endings and arrangement. Our DFT code then relaxed all but the semiconductor's middle in r²SCAN (PAW, 480 eV). A barrier joins r²SCAN's Fermi level to the bulk's HSE06 band edges through the electrostatic potential in that middle, with spin–orbit coupling in the valence edge. It and the interface energy are means of the cell's two interfaces. The interface energy is against the bulk semiconductor and the strained contact, whose strain energy is the learned potential's, at the chemical potentials given, which are in the middle of any range that is left free, and against the pure element for any added atoms. That with no reservoir has each cell at the potentials that favour it least, of those that the two crystals allow. A relaxation has settled once its forces are under 0.12 eV/Å and the next step promises under 0.03 eV, or once they are under 0.35 eV/Å and two steps have gained under 0.03 eV.", "check_against_measurements": {"summary": "This method failed its comparison with measurements on such contacts. Against published barriers of 12 compound contacts on Si and Ge, half of them sputtered nitrides and most with one reading, it was 0.30 eV off (root mean square). The difference between two contacts was 0.36 eV off, which is worse than the 0.26 eV of predicting none, and had the right sign in only 7 of 18 pairs that differ by 0.2 eV or more. Three of the nitrides, including the worst miss, had an amorphous layer at the interface, which the calculation lacks, but it fails without them too. SiGe and interface energies are unchecked. So these values are this method's, and aren't known to be a real contact's.", "properties": {}}, "notes": ["every interface is clean and at 0 K; the search lets the outer 3 to 4 Å of each crystal mix, which for a reactive metal can take up most or all of the contact, as that may be only 11 Å thick", "the search is short and can miss the lowest arrangement, and the barriers have no image lowering or band bending", "the k-mesh is shifted to leave out the zone's centre, so states at a band's very edge aren't sampled; a negative barrier means that the Fermi level lies in the band, and its size is rough", "VASP supplied the band edges' small steps from the k-mesh to the true extrema, and the spin–orbit shift", "SiGe is an ordered crystal, which stands for the alloy with equal parts"], "caution": "Some of these results are doubtful; see the notes after them.", "electron_barrier_eV": 0.7, "hole_barrier_eV": 0.33, "hse06_band_gap_eV": 1.03, "interface_energy_J_per_m2": 0.13, "interface_energy_with_no_reservoir_J_per_m2": 0.17, "values_are": "means over the cells", "cells_without_a_result": 0, "barrier_standard_error_eV": 0.08, "barrier_standard_error_is": "from the difference between a cell's two interfaces", "chemical_potentials_against_the_elements_eV": {"Si": 0.01, "Ge": 0.01, "Hf": -0.24, "Ni": -0.49}, "cells": [{"contact_face": "(101)", "contact_strains_percent": [6.4, -2.8], "area_angstrom2": 108.7, "formula": "Ge67Hf58Ni30Si68", "electron_barrier_eV": 0.69, "hole_barrier_eV": 0.35, "interface_energy_J_per_m2": 0.05, "rough_electron_barriers_at_the_semiconductors_upper_and_lower_faces_from_the_field_in_its_middle_eV": [0.75, 0.62], "k_mesh": [6, 2, 1], "largest_force_eV_per_angstrom": 0.069, "relaxation_settled": true, "thickest_mixed_layer_angstrom": 4.4, "contact_atoms": 88, "contact_atoms_over_3.6_angstrom_from_the_semiconductors": 47, "structure_from_the_learned_potential": {"lattice_angstrom": [[0.0, 5.545, 0.0], [-19.603, 0.0, 0.0], [-0.127, -1.231, 40.132]], "species": ["Hf", "Hf", "Hf", "Hf", "Ni", "Ni", "Ni", "Hf", "Hf", "Ni", "Hf", "Hf", "Si", "Hf", "Hf", "Hf", "Ge", "Ni", "Ni", "Ge", "Ni", "Ni", "Hf", "Hf", "Si", "Hf", "Si", "Ge", "Si", "Si", "Ge", "Ge", "Si", "Ge", "Hf", "Hf", "Hf", "Ge", "Ni", "Ge", "Si", "Si", "Si", "Ge", "Si", "Ge", "Si", "Si", "Ge", "Si", "Ge", "Ge", "Si", "Ge", "Ge", "Si", "Ge", "Ge", "Ge", "Si", "Si", "Si", "Si", "Ge", "Ge", "Si", "Si", "Si", "Si", "Si", "Si", "Ge", "Ge", "Ge", "Ge", "Ge", "Si", "Si", "Si", "Si", "Si", "Ge", "Ge", "Ge", "Ge", "Ge", "Si", "Si", "Si", "Si", "Si", "Ge", "Ge", "Ge", "Ge", "Ge", "Si", "Si", "Si", "Si", "Si", "Ge", "Ge", "Ge", "Ge", "Ge", "Si", "Si", "Si", "Si", "Si", "Ge", "Ge", "Ge", "Ge", "Ge", "Si", "Si", "Si", "Si", "Si", "Ge", "Ge", "Ge", "Ge", "Ge", "Si", "Si", "Si", "Si", "Si", "Ge", "Ge", "Ge", "Ge", "Ge", "Ge", "Ge", "Ge", "Si", "Si", "Si", "Ge", "Si", "Ge", "Si", "Hf", "Si", "Ge", "Si", "Si", "Ge", "Ge", "Ge", "Si", "Ni", "Ge", "Si", "Si", "Ge", "Ge", "Si", "Si", "Hf", "Hf", "Hf", "Ni", "Hf", "Ni", "Ni", "Ni", "Hf", "Hf", "Hf", "Hf", "Hf", "Hf", "Hf", "Hf", "Ni", "Ni", "Ni", "Ni", "Hf", "Hf", "Hf", "Hf", "Hf", "Hf", "Hf", "Hf", "Ni", "Ni", "Ni", "Ni", "Hf", "Hf", "Hf", "Hf", "Hf", "Hf", "Hf", "Hf", "Ni", "Ni", "Ni", "Ni", "Hf", "Hf", "Hf", "Hf", "Hf", "Hf", "Hf", "Hf", "Ni", "Ni", "Ni", "Ni", "Hf", "Hf", "Hf", "Hf"], "cartesian_positions_angstrom": [[-4.486, 5.258, -17.816], [-14.358, 2.44, -17.76], [-9.419, 1.161, -17.655], [-19.27, 3.767, -17.729], [-7.164, 5.289, -17.408], [-12.068, 1.016, -17.382], [-16.956, 2.381, -17.408], [-1.543, 1.006, -17.46], [-11.419, 3.858, -17.14], [-2.25, 3.741, -17.45], [-16.299, 5.081, -17.098], [-6.43, 2.457, -16.912], [-3.736, 2.198, -16.504], [-18.548, 0.95, -15.96], [-13.766, 5.09, -15.646], [-8.754, 4.103, -15.597], [-5.99, 5.135, -15.446], [-13.03, 2.417, -15.487], [-3.543, 5.764, -15.234], [-1.23, 4.756, -15.422], [-8.063, 1.125, -15.16], [-18.195, 3.831, -15.192], [-15.741, 2.323, -15.064], [-10.966, 0.871, -15.014], [-11.337, 3.746, -14.474], [-1.579, 2.086, -14.605], [-16.34, 5.092, -14.36], [-4.152, 3.474, -14.331], [-4.453, 1.085, -13.19], [-6.8, 5.568, -13.163], [-18.136, 2.03, -13.598], [-13.568, 1.278, -13.499], [-19.269, 5.33, -13.593], [-9.412, 2.401, -13.494], [-6.683, 2.811, -13.5], [-2.374, 5.024, -12.795], [-9.366, 5.338, -12.458], [-12.288, 4.879, -12.415], [-4.842, 4.569, -12.083], [-15.916, 4.302, -11.96], [-2.445, 2.355, -12.056], [-13.853, 3.001, -11.892], [-17.77, 2.876, -11.479], [-0.147, 4.149, -11.5], [-8.725, 3.008, -11.28], [-6.331, 3.238, -10.872], [-3.998, 5.366, -10.068], [-11.682, 0.114, -10.09], [-13.667, 1.567, -9.915], [-15.625, 0.096, -9.934], [-2.083, 1.333, -9.873], [-9.566, 1.289, -9.806], [-7.675, 5.236, -9.895], [-5.852, 1.256, -9.559], [-17.627, 1.388, -9.665], [-0.037, 0.1, -9.672], [-11.712, 4.209, -8.034], [-3.96, 4.14, -7.933], [-15.639, 4.239, -7.922], [-13.688, 2.834, -7.892], [-2.019, 2.752, -7.904], [-9.789, 2.726, -7.859], [-17.614, 2.848, -7.787], [-0.04, 4.152, -7.809], [-7.833, 4.088, -7.778], [-5.875, 2.702, -7.689], [-11.758, -0.03, -5.952], [-7.866, -0.009, -5.875], [-3.908, -0.046, -5.926], [-0.011, 0.012, -5.869], [-15.656, 0.024, -5.906], [-13.69, 1.417, -5.92], [-9.827, 1.378, -5.873], [-5.868, 1.319, -5.789], [-1.978, 1.392, -5.906], [-17.628, 1.395, -5.874], [-9.802, 2.772, -3.921], [-5.881, 2.772, -3.921], [-1.96, 2.772, -3.921], [-17.643, 2.772, -3.921], [-13.722, 2.772, -3.921], [-11.762, 4.158, -3.921], [-7.841, 4.158, -3.921], [-3.921, 4.158, -3.921], [0.0, 4.158, -3.921], [-15.682, 4.158, -3.921], [-7.841, 0.0, -1.96], [-3.921, 0.0, -1.96], [0.0, 0.0, -1.96], [-15.682, 0.0, -1.96], [-11.762, 0.0, -1.96], [-9.802, 1.386, -1.96], [-5.881, 1.386, -1.96], [-1.96, 1.386, -1.96], [-17.643, 1.386, -1.96], [-13.722, 1.386, -1.96], [-5.881, 2.772, 0.0], [-1.96, 2.772, 0.0], [-17.643, 2.772, 0.0], [-13.722, 2.772, 0.0], [-9.802, 2.772, 0.0], [-7.841, 4.158, 0.0], [-3.921, 4.158, 0.0], [0.0, 4.158, 0.0], [-15.682, 4.158, 0.0], [-11.762, 4.158, 0.0], [-3.921, 0.0, 1.96], [0.0, 0.0, 1.96], [-15.682, 0.0, 1.96], [-11.762, 0.0, 1.96], [-7.841, 0.0, 1.96], [-5.881, 1.386, 1.96], [-1.96, 1.386, 1.96], [-17.643, 1.386, 1.96], [-13.722, 1.386, 1.96], [-9.802, 1.386, 1.96], [-1.96, 2.772, 3.921], [-17.643, 2.772, 3.921], [-13.722, 2.772, 3.921], [-9.802, 2.772, 3.921], [-5.881, 2.772, 3.921], [-3.921, 4.158, 3.921], [0.0, 4.158, 3.921], [-15.682, 4.158, 3.921], [-11.762, 4.158, 3.921], [-7.841, 4.158, 3.921], [0.017, 0.011, 5.881], [-15.681, -0.029, 5.951], [-11.763, -0.07, 5.943], [-7.89, 0.043, 5.813], [-3.9, 0.044, 5.822], [-1.936, 1.411, 5.914], [-17.627, 1.405, 5.949], [-13.708, 1.371, 5.931], [-9.852, 1.408, 5.893], [-5.891, 1.372, 5.831], [-7.942, 4.138, 7.689], [-3.908, 4.185, 7.735], [-19.606, 4.175, 7.84], [-13.715, 2.753, 7.943], [-1.968, 2.789, 7.917], [-5.926, 2.854, 7.704], [-15.69, 4.16, 7.979], [-17.657, 2.758, 7.991], [-11.715, 4.13, 7.992], [-9.797, 2.538, 8.061], [-9.921, 5.598, 9.548], [-7.291, 5.138, 9.859], [-5.812, 1.453, 9.622], [-3.86, 5.604, 9.672], [-0.092, 5.577, 9.799], [-13.954, 1.44, 9.982], [-1.983, 1.565, 10.042], [-17.759, 1.492, 10.095], [-15.885, 5.462, 10.071], [-6.324, 3.278, 10.859], [-8.762, 3.378, 10.808], [-12.26, 5.344, 10.891], [-4.052, 3.505, 10.825], [-10.429, 1.333, 11.889], [-0.569, 4.077, 11.578], [-15.185, 2.831, 11.61], [-5.545, 5.158, 11.931], [-7.752, 1.209, 12.186], [-17.526, 4.126, 11.951], [-12.712, 2.74, 12.368], [-2.386, 2.664, 12.192], [-2.912, 5.442, 12.324], [-16.93, 1.462, 12.373], [-7.315, 4.042, 12.929], [-12.109, 5.548, 13.106], [-19.544, 1.374, 12.57], [-14.647, 5.444, 12.677], [-9.906, 4.16, 13.17], [-4.933, 2.613, 13.178], [-10.443, 1.43, 14.6], [-15.358, 2.766, 14.245], [-0.55, 4.202, 14.228], [-5.515, 5.478, 14.538], [-17.97, 2.762, 14.393], [-8.226, 5.476, 14.769], [-13.161, 1.366, 14.769], [-3.208, 4.093, 14.627], [-17.276, 5.543, 14.628], [-7.538, 2.616, 15.048], [-2.54, 1.37, 14.854], [-12.488, 3.995, 15.133], [-14.783, 5.514, 16.315], [-9.82, 4.086, 16.454], [-4.851, 2.637, 16.367], [-19.51, 1.364, 16.151], [-18.901, 4.135, 16.507], [-14.156, 2.712, 16.713], [-9.189, 1.303, 16.835], [-4.218, 5.426, 16.727], [-16.721, 2.685, 16.977], [-11.891, 1.247, 17.208], [-6.948, 5.396, 17.181], [-1.931, 3.995, 16.953], [-17.354, 5.534, 18.22], [-12.518, 4.086, 18.398], [-7.561, 2.694, 18.412], [-2.562, 1.301, 18.186], [-0.327, 5.414, 18.56], [-15.142, 4.06, 18.693], [-10.196, 2.673, 18.788], [-5.269, 1.267, 18.676], [-19.296, 2.629, 18.883], [-14.48, 1.255, 19.029], [-9.57, 5.428, 19.117], [-4.672, 4.034, 19.02], [-16.755, 2.597, 20.348], [-11.866, 1.23, 20.42], [-6.927, 5.44, 20.465], [-2.01, 3.883, 20.236], [-1.313, 1.189, 20.533], [-16.098, 5.366, 20.68], [-11.195, 4.02, 20.744], [-6.283, 2.631, 20.79], [-18.678, 5.241, 20.994], [-13.869, 3.922, 21.134], [-8.923, 2.635, 21.192], [-4.023, 1.212, 20.93]]}, "structure_relaxed_in_r2scan": {"lattice_angstrom": [[0.0, 5.545, 0.0], [-19.603, 0.0, 0.0], [-0.174, -1.325, 40.13]], "species": ["Hf", "Hf", "Hf", "Hf", "Ni", "Ni", "Ni", "Hf", "Hf", "Ni", "Hf", "Hf", "Si", "Hf", "Hf", "Hf", "Ge", "Ni", "Ni", "Ge", "Ni", "Ni", "Hf", "Hf", "Si", "Hf", "Si", "Ge", "Si", "Si", "Ge", "Ge", "Si", "Ge", "Hf", "Hf", "Hf", "Ge", "Ni", "Ge", "Si", "Si", "Si", "Ge", "Si", "Ge", "Si", "Si", "Ge", "Si", "Ge", "Ge", "Si", "Ge", "Ge", "Si", "Ge", "Ge", "Ge", "Si", "Si", "Si", "Si", "Ge", "Ge", "Si", "Si", "Si", "Si", "Si", "Si", "Ge", "Ge", "Ge", "Ge", "Ge", "Si", "Si", "Si", "Si", "Si", "Ge", "Ge", "Ge", "Ge", "Ge", "Si", "Si", "Si", "Si", "Si", "Ge", "Ge", "Ge", "Ge", "Ge", "Si", "Si", "Si", "Si", "Si", "Ge", "Ge", "Ge", "Ge", "Ge", "Si", "Si", "Si", "Si", "Si", "Ge", "Ge", "Ge", "Ge", "Ge", "Si", "Si", "Si", "Si", "Si", "Ge", "Ge", "Ge", "Ge", "Ge", "Si", "Si", "Si", "Si", "Si", "Ge", "Ge", "Ge", "Ge", "Ge", "Ge", "Ge", "Ge", "Si", "Si", "Si", "Ge", "Si", "Ge", "Si", "Hf", "Si", "Ge", "Si", "Si", "Ge", "Ge", "Ge", "Si", "Ni", "Ge", "Si", "Si", "Ge", "Ge", "Si", "Si", "Hf", "Hf", "Hf", "Ni", "Hf", "Ni", "Ni", "Ni", "Hf", "Hf", "Hf", "Hf", "Hf", "Hf", "Hf", "Hf", "Ni", "Ni", "Ni", "Ni", "Hf", "Hf", "Hf", "Hf", "Hf", "Hf", "Hf", "Hf", "Ni", "Ni", "Ni", "Ni", "Hf", "Hf", "Hf", "Hf", "Hf", "Hf", "Hf", "Hf", "Ni", "Ni", "Ni", "Ni", "Hf", "Hf", "Hf", "Hf", "Hf", "Hf", "Hf", "Hf", "Ni", "Ni", "Ni", "Ni", "Hf", "Hf", "Hf", "Hf"], "cartesian_positions_angstrom": [[-4.591, 5.318, -17.908], [-14.386, 2.489, -17.74], [-9.489, 1.22, -17.672], [-19.346, 3.781, -17.739], [-7.226, 5.315, -17.394], [-12.127, 1.023, -17.355], [-17.021, 2.38, -17.381], [-1.608, 0.976, -17.412], [-11.447, 3.936, -17.11], [-2.348, 3.749, -17.431], [-16.319, 5.062, -17.076], [-6.528, 2.47, -16.985], [-3.818, 2.146, -16.524], [-18.623, 0.914, -15.937], [-13.811, 5.109, -15.613], [-8.754, 4.16, -15.521], [-5.972, 5.059, -15.459], [-13.069, 2.492, -15.452], [-3.56, 5.608, -15.397], [-1.26, 4.662, -15.4], [-8.198, 1.213, -15.175], [-18.205, 3.757, -15.156], [-15.804, 2.25, -15.086], [-11.047, 0.907, -14.96], [-11.344, 3.756, -14.464], [-1.688, 1.996, -14.582], [-16.419, 5.036, -14.356], [-4.214, 3.359, -14.237], [-4.566, 0.917, -13.512], [-6.891, 5.539, -13.232], [-18.218, 1.945, -13.56], [-13.589, 1.288, -13.477], [-19.263, 5.205, -13.589], [-9.503, 2.452, -13.43], [-6.761, 2.762, -13.473], [-2.42, 4.928, -12.79], [-9.404, 5.41, -12.42], [-12.293, 4.888, -12.405], [-4.916, 4.692, -12.093], [-15.912, 4.287, -11.969], [-1.899, 2.421, -11.977], [-13.839, 3.012, -11.864], [-17.725, 2.82, -11.475], [-0.054, 4.139, -11.451], [-8.744, 3.073, -11.25], [-6.322, 3.312, -10.862], [-3.97, 5.392, -10.088], [-11.687, 0.138, -10.07], [-13.683, 1.566, -9.896], [-15.62, 0.068, -9.921], [-2.048, 1.348, -9.83], [-9.557, 1.331, -9.801], [-7.655, 5.246, -9.883], [-5.847, 1.286, -9.601], [-17.616, 1.361, -9.648], [-0.03, 0.08, -9.634], [-11.704, 4.202, -8.028], [-3.946, 4.177, -7.938], [-15.632, 4.214, -7.913], [-13.677, 2.822, -7.868], [-2.015, 2.769, -7.866], [-9.769, 2.728, -7.821], [-17.602, 2.822, -7.78], [-0.02, 4.129, -7.785], [-7.827, 4.111, -7.767], [-5.856, 2.727, -7.706], [-11.749, -0.03, -5.945], [-7.851, 0.006, -5.86], [-3.907, -0.029, -5.915], [-0.005, 0.01, -5.864], [-15.648, 0.018, -5.906], [-13.684, 1.409, -5.908], [-9.822, 1.373, -5.859], [-5.86, 1.344, -5.801], [-1.974, 1.388, -5.893], [-17.622, 1.386, -5.865], [-9.802, 2.772, -3.921], [-5.881, 2.772, -3.921], [-1.96, 2.772, -3.921], [-17.643, 2.772, -3.921], [-13.722, 2.772, -3.921], [-11.762, 4.158, -3.921], [-7.841, 4.158, -3.921], [-3.921, 4.158, -3.921], [0.0, 4.158, -3.921], [-15.682, 4.158, -3.921], [-7.841, 0.0, -1.96], [-3.921, 0.0, -1.96], [0.0, 0.0, -1.96], [-15.682, 0.0, -1.96], [-11.762, 0.0, -1.96], [-9.802, 1.386, -1.96], [-5.881, 1.386, -1.96], [-1.96, 1.386, -1.96], [-17.643, 1.386, -1.96], [-13.722, 1.386, -1.96], [-5.881, 2.772, 0.0], [-1.96, 2.772, 0.0], [-17.643, 2.772, 0.0], [-13.722, 2.772, 0.0], [-9.802, 2.772, 0.0], [-7.841, 4.158, 0.0], [-3.921, 4.158, 0.0], [0.0, 4.158, 0.0], [-15.682, 4.158, 0.0], [-11.762, 4.158, 0.0], [-3.921, 0.0, 1.96], [0.0, 0.0, 1.96], [-15.682, 0.0, 1.96], [-11.762, 0.0, 1.96], [-7.841, 0.0, 1.96], [-5.881, 1.386, 1.96], [-1.96, 1.386, 1.96], [-17.643, 1.386, 1.96], [-13.722, 1.386, 1.96], [-9.802, 1.386, 1.96], [-1.96, 2.772, 3.921], [-17.643, 2.772, 3.921], [-13.722, 2.772, 3.921], [-9.802, 2.772, 3.921], [-5.881, 2.772, 3.921], [-3.921, 4.158, 3.921], [0.0, 4.158, 3.921], [-15.682, 4.158, 3.921], [-11.762, 4.158, 3.921], [-7.841, 4.158, 3.921], [0.027, 0.006, 5.866], [-15.662, -0.027, 5.936], [-11.724, -0.074, 5.941], [-7.875, 0.031, 5.811], [-3.891, 0.04, 5.817], [-1.928, 1.399, 5.903], [-17.616, 1.388, 5.932], [-13.677, 1.362, 5.93], [-9.812, 1.413, 5.891], [-5.885, 1.358, 5.816], [-7.899, 4.151, 7.707], [-3.91, 4.178, 7.726], [-19.584, 4.146, 7.802], [-13.65, 2.758, 7.917], [-1.96, 2.777, 7.894], [-5.905, 2.83, 7.673], [-15.648, 4.118, 7.931], [-17.636, 2.721, 7.969], [-11.653, 4.139, 8.003], [-9.77, 2.545, 8.067], [-9.965, 5.678, 9.616], [-7.292, 5.188, 9.876], [-5.759, 1.538, 9.664], [-3.869, 5.577, 9.684], [-0.047, 5.527, 9.764], [-14.001, 1.502, 9.997], [-1.942, 1.523, 10.011], [-17.682, 1.408, 10.093], [-15.8, 5.387, 9.999], [-6.385, 3.323, 10.944], [-8.769, 3.443, 10.851], [-12.285, 5.458, 10.974], [-4.081, 3.464, 10.809], [-10.432, 1.479, 11.892], [-0.61, 4.039, 11.511], [-15.216, 2.992, 11.542], [-5.536, 5.133, 12.006], [-7.748, 1.24, 12.191], [-17.553, 4.281, 11.944], [-12.762, 2.795, 12.405], [-2.408, 2.607, 12.148], [-2.923, 5.446, 12.33], [-16.964, 1.612, 12.384], [-7.337, 4.108, 13.009], [-12.083, 5.633, 13.177], [-19.536, 1.357, 12.552], [-14.636, 5.552, 12.676], [-9.928, 4.252, 13.211], [-4.916, 2.633, 13.235], [-10.465, 1.545, 14.613], [-15.371, 2.901, 14.185], [-0.486, 4.227, 14.144], [-5.478, 5.484, 14.594], [-17.964, 2.805, 14.444], [-8.222, 5.575, 14.824], [-13.224, 1.448, 14.811], [-3.133, 4.16, 14.678], [-17.298, 5.653, 14.617], [-7.56, 2.695, 15.1], [-2.518, 1.428, 14.843], [-12.577, 4.085, 15.142], [-14.822, 5.578, 16.351], [-9.864, 4.197, 16.454], [-4.834, 2.672, 16.372], [-19.505, 1.38, 16.195], [-18.867, 4.167, 16.474], [-14.211, 2.749, 16.726], [-9.24, 1.346, 16.856], [-4.201, 5.436, 16.766], [-16.76, 2.708, 16.982], [-11.974, 1.242, 17.234], [-6.989, 5.445, 17.211], [-1.875, 4.014, 16.94], [-17.384, 5.577, 18.23], [-12.587, 4.126, 18.398], [-7.642, 2.777, 18.382], [-2.553, 1.345, 18.158], [-0.344, 5.407, 18.575], [-15.212, 4.062, 18.718], [-10.275, 2.682, 18.789], [-5.302, 1.321, 18.669], [-19.332, 2.619, 18.904], [-14.559, 1.258, 19.047], [-9.677, 5.422, 19.127], [-4.752, 4.032, 18.993], [-16.824, 2.541, 20.392], [-11.934, 1.184, 20.454], [-7.025, 5.417, 20.421], [-2.062, 3.801, 20.235], [-1.388, 1.109, 20.521], [-16.176, 5.324, 20.707], [-11.299, 3.99, 20.76], [-6.388, 2.577, 20.736], [-18.75, 5.127, 21.013], [-13.958, 3.852, 21.136], [-9.012, 2.565, 21.182], [-4.089, 1.118, 20.912]]}}, {"contact_face": "(310)", "contact_strains_percent": [5.9, -2.8], "area_angstrom2": 108.7, "formula": "Ge65Hf56Ni30Si65", "electron_barrier_eV": 0.61, "hole_barrier_eV": 0.42, "interface_energy_J_per_m2": 0.12, "k_mesh": [6, 2, 1], "largest_force_eV_per_angstrom": 0.035, "relaxation_settled": true, "thickest_mixed_layer_angstrom": 2.0, "contact_atoms": 86, "contact_atoms_over_3.6_angstrom_from_the_semiconductors": 51, "structure_from_the_learned_potential": {"lattice_angstrom": [[0.0, 5.545, 0.0], [-19.603, 0.0, 0.0], [5.936, -2.642, 39.029]], "species": ["Hf", "Hf", "Hf", "Hf", "Ni", "Ni", "Ni", "Ni", "Hf", "Hf", "Hf", "Hf", "Hf", "Hf", "Hf", "Hf", "Ni", "Si", "Ni", "Hf", "Hf", "Hf", "Hf", "Ni", "Si", "Si", "Ge", "Ge", "Si", "Ge", "Ge", "Ni", "Si", "Ge", "Ni", "Ge", "Si", "Si", "Ge", "Ge", "Si", "Ge", "Ge", "Si", "Si", "Si", "Ge", "Si", "Ge", "Si", "Si", "Ge", "Ge", "Si", "Ge", "Si", "Si", "Si", "Si", "Si", "Ge", "Ge", "Ge", "Ge", "Ge", "Si", "Si", "Si", "Si", "Si", "Ge", "Ge", "Ge", "Ge", "Ge", "Si", "Si", "Si", "Si", "Si", "Ge", "Ge", "Ge", "Ge", "Ge", "Si", "Si", "Si", "Si", "Si", "Ge", "Ge", "Ge", "Ge", "Ge", "Si", "Si", "Si", "Si", "Si", "Ge", "Ge", "Ge", "Ge", "Ge", "Si", "Si", "Si", "Si", "Si", "Ge", "Ge", "Ge", "Ge", "Ge", "Si", "Si", "Si", "Si", "Si", "Ge", "Ge", "Ge", "Ge", "Ge", "Si", "Ge", "Ge", "Si", "Ge", "Ge", "Si", "Si", "Ge", "Si", "Si", "Ge", "Ge", "Ge", "Si", "Si", "Si", "Ge", "Si", "Ge", "Ni", "Si", "Ge", "Ge", "Ge", "Si", "Si", "Ge", "Ge", "Si", "Si", "Hf", "Hf", "Hf", "Hf", "Ni", "Ni", "Ni", "Ni", "Hf", "Hf", "Hf", "Hf", "Hf", "Hf", "Hf", "Hf", "Ni", "Ni", "Ni", "Ni", "Hf", "Hf", "Hf", "Hf", "Hf", "Hf", "Hf", "Hf", "Ni", "Ni", "Ni", "Ni", "Hf", "Hf", "Hf", "Hf", "Hf", "Hf", "Hf", "Hf", "Ni", "Ni", "Ni", "Ni", "Hf", "Hf", "Hf", "Hf", "Hf", "Hf", "Hf", "Hf", "Ni", "Ni", "Ni", "Ni", "Hf", "Hf", "Hf", "Hf"], "cartesian_positions_angstrom": [[-16.067, 4.738, -15.874], [-19.346, 4.829, -15.855], [-6.268, 1.831, -15.611], [-9.469, 1.753, -15.643], [-11.797, 3.158, -15.421], [-2.031, 3.457, -15.421], [-11.793, 0.413, -15.426], [-2.022, 0.649, -15.387], [-17.301, 1.959, -15.268], [-14.079, 1.822, -15.19], [-7.475, 4.596, -14.967], [-4.276, 4.807, -14.996], [-0.32, 2.117, -13.956], [-10.174, 4.515, -13.833], [-13.501, 4.582, -13.849], [-3.595, 2.085, -13.703], [-15.729, 0.589, -13.433], [-5.85, 0.589, -13.254], [-15.774, 3.212, -13.416], [-17.94, 4.83, -13.288], [-1.65, 4.934, -13.072], [-11.53, 1.7, -13.068], [-8.314, 1.605, -12.875], [-5.933, 2.751, -12.487], [-14.14, 1.914, -12.401], [-17.473, 1.966, -12.413], [-7.757, 4.359, -12.123], [-4.255, 4.439, -12.151], [-1.85, 2.339, -11.747], [-12.036, 4.416, -11.666], [-15.326, 4.62, -11.696], [-19.474, 1.079, -11.46], [-9.923, 3.218, -11.39], [-19.396, 3.593, -11.404], [-9.863, 5.522, -11.284], [-5.87, 1.614, -10.231], [-7.807, 0.102, -9.977], [-4.022, 5.524, -9.987], [-13.73, 1.495, -9.909], [-17.605, 1.295, -9.863], [-11.728, 0.147, -9.688], [-1.946, 1.161, -9.691], [-9.748, 1.623, -9.642], [-19.552, 5.265, -9.662], [-15.614, 5.567, -9.604], [-5.908, 2.744, -8.029], [-7.772, 4.26, -7.938], [-17.636, 2.689, -7.879], [-3.975, 4.14, -7.976], [-2.014, 2.712, -7.849], [-13.69, 2.818, -7.893], [-11.752, 4.229, -7.785], [-15.688, 4.106, -7.757], [-9.746, 2.92, -7.703], [-0.006, 4.013, -7.687], [-11.756, 0.044, -5.842], [-7.794, 0.014, -5.908], [-3.955, -0.041, -5.946], [-0.016, 0.004, -5.855], [-15.669, -0.001, -5.855], [-13.715, 1.413, -5.914], [-9.762, 1.389, -5.856], [-5.868, 1.433, -5.957], [-2.006, 1.36, -5.871], [-17.634, 1.36, -5.88], [-9.802, 2.772, -3.921], [-5.881, 2.772, -3.921], [-1.96, 2.772, -3.921], [-17.643, 2.772, -3.921], [-13.722, 2.772, -3.921], [-11.762, 4.158, -3.921], [-7.841, 4.158, -3.921], [-3.921, 4.158, -3.921], [0.0, 4.158, -3.921], [-15.682, 4.158, -3.921], [-7.841, 0.0, -1.96], [-3.921, 0.0, -1.96], [0.0, 0.0, -1.96], [-15.682, 0.0, -1.96], [-11.762, 0.0, -1.96], [-9.802, 1.386, -1.96], [-5.881, 1.386, -1.96], [-1.96, 1.386, -1.96], [-17.643, 1.386, -1.96], [-13.722, 1.386, -1.96], [-5.881, 2.772, 0.0], [-1.96, 2.772, 0.0], [-17.643, 2.772, 0.0], [-13.722, 2.772, 0.0], [-9.802, 2.772, 0.0], [-7.841, 4.158, 0.0], [-3.921, 4.158, 0.0], [0.0, 4.158, 0.0], [-15.682, 4.158, 0.0], [-11.762, 4.158, 0.0], [-3.921, 0.0, 1.96], [0.0, 0.0, 1.96], [-15.682, 0.0, 1.96], [-11.762, 0.0, 1.96], [-7.841, 0.0, 1.96], [-5.881, 1.386, 1.96], [-1.96, 1.386, 1.96], [-17.643, 1.386, 1.96], [-13.722, 1.386, 1.96], [-9.802, 1.386, 1.96], [-1.96, 2.772, 3.921], [-17.643, 2.772, 3.921], [-13.722, 2.772, 3.921], [-9.802, 2.772, 3.921], [-5.881, 2.772, 3.921], [-3.921, 4.158, 3.921], [0.0, 4.158, 3.921], [-15.682, 4.158, 3.921], [-11.762, 4.158, 3.921], [-7.841, 4.158, 3.921], [0.013, 0.047, 5.848], [-15.683, 0.006, 5.871], [-11.776, -0.039, 5.905], [-7.849, -0.046, 5.928], [-3.935, 0.01, 5.893], [-1.969, 1.39, 5.855], [-17.639, 1.43, 5.929], [-13.718, 1.379, 5.916], [-9.809, 1.341, 5.861], [-5.89, 1.374, 5.861], [-1.966, 2.916, 7.701], [-15.662, 4.12, 7.79], [-11.774, 4.072, 7.852], [-5.844, 2.773, 7.797], [-7.856, 4.034, 7.885], [-19.608, 4.288, 7.833], [-17.678, 2.861, 7.907], [-9.826, 2.653, 7.851], [-3.928, 4.239, 7.906], [-13.716, 2.688, 7.953], [-15.756, 0.074, 9.615], [-5.882, 1.307, 9.652], [-2.041, 1.737, 9.709], [-9.751, 1.133, 9.724], [-0.065, 0.233, 9.747], [-7.755, 5.358, 9.883], [-11.778, 5.328, 9.904], [-17.639, 1.551, 9.922], [-3.868, 0.033, 9.963], [-13.729, 1.3, 9.992], [-1.948, 0.154, 11.404], [-1.994, 3.352, 11.504], [-11.807, 3.539, 11.526], [-16.141, 4.676, 11.693], [-19.42, 4.514, 11.734], [-9.764, 2.28, 11.78], [-6.314, 2.13, 11.806], [-7.501, 4.785, 12.299], [-4.038, 4.762, 12.362], [-13.87, 2.13, 12.357], [-17.246, 2.054, 12.402], [-3.567, 1.934, 13.201], [-13.402, 4.97, 13.19], [-0.257, 1.873, 13.144], [-10.073, 4.966, 13.239], [-15.557, 3.315, 13.407], [-15.68, 0.676, 13.424], [-5.784, 3.508, 13.441], [-5.856, 0.66, 13.45], [-8.125, 2.158, 13.851], [-17.876, 4.699, 13.873], [-11.406, 2.126, 13.94], [-1.568, 4.691, 13.96], [-17.273, 1.95, 15.206], [-7.439, 4.901, 15.219], [-14.044, 2.029, 15.212], [-4.22, 4.839, 15.267], [-19.533, 0.563, 15.506], [-19.527, 3.312, 15.516], [-9.739, 3.528, 15.497], [-9.725, 0.733, 15.514], [-2.207, 1.934, 15.851], [-12.049, 4.899, 15.822], [-5.441, 2.059, 15.848], [-15.278, 4.805, 15.832], [-11.422, 2.119, 17.176], [-1.585, 4.721, 17.239], [-8.117, 2.102, 17.202], [-17.949, 4.756, 17.21], [-13.71, 0.684, 17.544], [-3.842, 3.367, 17.575], [-13.707, 3.472, 17.532], [-3.843, 0.628, 17.588], [-9.392, 4.868, 17.843], [-19.198, 1.977, 17.905], [-6.106, 4.791, 17.928], [-15.975, 2.051, 17.914], [-15.38, 4.823, 19.203], [-5.473, 2.022, 19.24], [-12.093, 4.884, 19.185], [-2.242, 1.971, 19.291], [-17.64, 3.422, 19.593], [-7.764, 0.66, 19.531], [-17.63, 0.646, 19.603], [-7.773, 3.417, 19.54], [-13.38, 2.108, 19.852], [-3.482, 4.743, 19.931], [-10.074, 2.058, 19.85], [-0.281, 4.766, 19.979], [-19.278, 1.996, 21.339], [-9.44, 4.834, 21.13], [-16.052, 2.121, 21.263], [-6.159, 4.753, 21.251], [-1.891, 0.549, 21.682], [-11.742, 3.488, 21.47], [-1.904, 3.354, 21.668], [-11.736, 0.727, 21.488], [-17.31, 4.881, 21.993], [-7.436, 1.977, 21.874], [-14.045, 4.943, 21.865], [-4.146, 1.896, 21.971]]}, "structure_relaxed_in_r2scan": {"lattice_angstrom": [[0.0, 5.545, 0.0], [-19.603, 0.0, 0.0], [5.882, -2.626, 39.022]], "species": ["Hf", "Hf", "Hf", "Hf", "Ni", "Ni", "Ni", "Ni", "Hf", "Hf", "Hf", "Hf", "Hf", "Hf", "Hf", "Hf", "Ni", "Si", "Ni", "Hf", "Hf", "Hf", "Hf", "Ni", "Si", "Si", "Ge", "Ge", "Si", "Ge", "Ge", "Ni", "Si", "Ge", "Ni", "Ge", "Si", "Si", "Ge", "Ge", "Si", "Ge", "Ge", "Si", "Si", "Si", "Ge", "Si", "Ge", "Si", "Si", "Ge", "Ge", "Si", "Ge", "Si", "Si", "Si", "Si", "Si", "Ge", "Ge", "Ge", "Ge", "Ge", "Si", "Si", "Si", "Si", "Si", "Ge", "Ge", "Ge", "Ge", "Ge", "Si", "Si", "Si", "Si", "Si", "Ge", "Ge", "Ge", "Ge", "Ge", "Si", "Si", "Si", "Si", "Si", "Ge", "Ge", "Ge", "Ge", "Ge", "Si", "Si", "Si", "Si", "Si", "Ge", "Ge", "Ge", "Ge", "Ge", "Si", "Si", "Si", "Si", "Si", "Ge", "Ge", "Ge", "Ge", "Ge", "Si", "Si", "Si", "Si", "Si", "Ge", "Ge", "Ge", "Ge", "Ge", "Si", "Ge", "Ge", "Si", "Ge", "Ge", "Si", "Si", "Ge", "Si", "Si", "Ge", "Ge", "Ge", "Si", "Si", "Si", "Ge", "Si", "Ge", "Ni", "Si", "Ge", "Ge", "Ge", "Si", "Si", "Ge", "Ge", "Si", "Si", "Hf", "Hf", "Hf", "Hf", "Ni", "Ni", "Ni", "Ni", "Hf", "Hf", "Hf", "Hf", "Hf", "Hf", "Hf", "Hf", "Ni", "Ni", "Ni", "Ni", "Hf", "Hf", "Hf", "Hf", "Hf", "Hf", "Hf", "Hf", "Ni", "Ni", "Ni", "Ni", "Hf", "Hf", "Hf", "Hf", "Hf", "Hf", "Hf", "Hf", "Ni", "Ni", "Ni", "Ni", "Hf", "Hf", "Hf", "Hf", "Hf", "Hf", "Hf", "Hf", "Ni", "Ni", "Ni", "Ni", "Hf", "Hf", "Hf", "Hf"], "cartesian_positions_angstrom": [[-16.018, 4.673, -15.876], [-19.31, 4.768, -15.868], [-6.247, 1.815, -15.585], [-9.438, 1.756, -15.629], [-11.762, 3.164, -15.376], [-2.003, 3.434, -15.376], [-11.769, 0.423, -15.38], [-1.961, 0.658, -15.365], [-17.229, 1.919, -15.255], [-14.06, 1.816, -15.2], [-7.459, 4.583, -14.91], [-4.228, 4.875, -14.976], [-0.25, 2.138, -13.942], [-10.148, 4.51, -13.808], [-13.548, 4.609, -13.85], [-3.588, 2.133, -13.689], [-15.689, 0.573, -13.386], [-5.823, 0.598, -13.212], [-15.754, 3.135, -13.389], [-17.898, 4.819, -13.283], [-1.585, 4.981, -13.048], [-11.516, 1.688, -13.006], [-8.293, 1.637, -12.849], [-5.894, 2.714, -12.399], [-14.141, 1.959, -12.319], [-17.445, 1.935, -12.405], [-7.723, 4.358, -12.088], [-4.221, 4.42, -12.112], [-1.814, 2.376, -11.742], [-12.054, 4.353, -11.656], [-15.309, 4.52, -11.66], [-19.461, 1.081, -11.466], [-9.899, 3.243, -11.37], [-19.345, 3.57, -11.384], [-9.877, 5.534, -11.256], [-5.902, 1.607, -10.2], [-7.833, 0.092, -9.949], [-4.05, 5.532, -9.963], [-13.762, 1.49, -9.889], [-17.614, 1.308, -9.881], [-11.766, 0.132, -9.706], [-1.973, 1.179, -9.712], [-9.776, 1.633, -9.654], [-19.544, 5.267, -9.702], [-15.635, 5.53, -9.607], [-5.924, 2.755, -8.009], [-7.807, 4.255, -7.922], [-17.656, 2.696, -7.876], [-3.976, 4.142, -7.962], [-2.004, 2.72, -7.85], [-13.711, 2.823, -7.878], [-11.775, 4.238, -7.794], [-15.71, 4.106, -7.741], [-9.785, 2.909, -7.688], [-0.014, 4.05, -7.7], [-11.77, 0.04, -5.84], [-7.813, 0.016, -5.898], [-3.956, -0.035, -5.939], [-0.023, 0.009, -5.848], [-15.683, 0.0, -5.849], [-13.728, 1.408, -5.91], [-9.784, 1.385, -5.847], [-5.882, 1.426, -5.954], [-2.007, 1.366, -5.874], [-17.647, 1.363, -5.88], [-9.802, 2.772, -3.921], [-5.881, 2.772, -3.921], [-1.96, 2.772, -3.921], [-17.643, 2.772, -3.921], [-13.722, 2.772, -3.921], [-11.762, 4.158, -3.921], [-7.841, 4.158, -3.921], [-3.921, 4.158, -3.921], [0.0, 4.158, -3.921], [-15.682, 4.158, -3.921], [-7.841, 0.0, -1.96], [-3.921, 0.0, -1.96], [0.0, 0.0, -1.96], [-15.682, 0.0, -1.96], [-11.762, 0.0, -1.96], [-9.802, 1.386, -1.96], [-5.881, 1.386, -1.96], [-1.96, 1.386, -1.96], [-17.643, 1.386, -1.96], [-13.722, 1.386, -1.96], [-5.881, 2.772, 0.0], [-1.96, 2.772, 0.0], [-17.643, 2.772, 0.0], [-13.722, 2.772, 0.0], [-9.802, 2.772, 0.0], [-7.841, 4.158, 0.0], [-3.921, 4.158, 0.0], [0.0, 4.158, 0.0], [-15.682, 4.158, 0.0], [-11.762, 4.158, 0.0], [-3.921, 0.0, 1.96], [0.0, 0.0, 1.96], [-15.682, 0.0, 1.96], [-11.762, 0.0, 1.96], [-7.841, 0.0, 1.96], [-5.881, 1.386, 1.96], [-1.96, 1.386, 1.96], [-17.643, 1.386, 1.96], [-13.722, 1.386, 1.96], [-9.802, 1.386, 1.96], [-1.96, 2.772, 3.921], [-17.643, 2.772, 3.921], [-13.722, 2.772, 3.921], [-9.802, 2.772, 3.921], [-5.881, 2.772, 3.921], [-3.921, 4.158, 3.921], [0.0, 4.158, 3.921], [-15.682, 4.158, 3.921], [-11.762, 4.158, 3.921], [-7.841, 4.158, 3.921], [0.022, 0.039, 5.849], [-15.672, 0.004, 5.868], [-11.76, -0.032, 5.89], [-7.835, -0.037, 5.925], [-3.92, 0.012, 5.89], [-1.954, 1.384, 5.846], [-17.632, 1.425, 5.929], [-13.71, 1.377, 5.912], [-9.796, 1.347, 5.859], [-5.876, 1.377, 5.861], [-1.941, 2.889, 7.697], [-15.649, 4.12, 7.781], [-11.75, 4.083, 7.832], [-5.829, 2.778, 7.79], [-7.836, 4.055, 7.888], [-19.602, 4.286, 7.84], [-17.665, 2.86, 7.903], [-9.8, 2.667, 7.841], [-3.903, 4.231, 7.902], [-13.698, 2.698, 7.941], [-15.737, 0.048, 9.619], [-5.832, 1.335, 9.66], [-2.014, 1.757, 9.748], [-9.725, 1.181, 9.742], [-0.026, 0.199, 9.772], [-7.724, 5.392, 9.877], [-11.755, 5.371, 9.848], [-17.619, 1.546, 9.92], [-3.834, 0.018, 9.96], [-13.716, 1.308, 9.993], [-1.928, 0.156, 11.377], [-2.022, 3.392, 11.473], [-11.833, 3.604, 11.524], [-16.137, 4.617, 11.676], [-19.4, 4.416, 11.714], [-9.771, 2.35, 11.793], [-6.383, 2.183, 11.764], [-7.518, 4.775, 12.265], [-4.066, 4.782, 12.339], [-13.874, 2.111, 12.349], [-17.282, 2.065, 12.358], [-3.564, 1.956, 13.18], [-13.484, 4.899, 13.262], [-0.31, 1.853, 13.096], [-10.078, 5.011, 13.23], [-15.591, 3.215, 13.366], [-15.726, 0.65, 13.416], [-5.807, 3.548, 13.396], [-5.874, 0.705, 13.445], [-8.068, 2.13, 13.849], [-17.846, 4.706, 13.872], [-11.447, 2.172, 13.95], [-1.603, 4.695, 13.937], [-17.287, 1.945, 15.244], [-7.428, 4.897, 15.245], [-14.095, 1.993, 15.199], [-4.238, 4.869, 15.245], [-19.55, 0.567, 15.476], [-19.541, 3.35, 15.492], [-9.731, 3.521, 15.468], [-9.723, 0.736, 15.488], [-2.211, 1.985, 15.851], [-12.052, 4.866, 15.845], [-5.431, 2.106, 15.836], [-15.316, 4.744, 15.874], [-11.43, 2.08, 17.173], [-1.578, 4.762, 17.235], [-8.126, 2.107, 17.198], [-17.978, 4.762, 17.222], [-13.73, 0.659, 17.549], [-3.845, 3.4, 17.587], [-13.715, 3.432, 17.545], [-3.854, 0.657, 17.586], [-9.4, 4.861, 17.814], [-19.202, 1.996, 17.888], [-6.114, 4.803, 17.925], [-16.003, 2.044, 17.924], [-15.391, 4.816, 19.215], [-5.469, 2.031, 19.253], [-12.083, 4.849, 19.179], [-2.232, 1.998, 19.285], [-17.67, 3.419, 19.614], [-7.763, 0.661, 19.532], [-17.655, 0.655, 19.626], [-7.778, 3.423, 19.541], [-13.411, 2.078, 19.855], [-3.501, 4.766, 19.948], [-10.082, 2.058, 19.834], [-0.323, 4.779, 19.981], [-19.278, 2.012, 21.355], [-9.44, 4.831, 21.131], [-16.052, 2.114, 21.285], [-6.166, 4.75, 21.281], [-1.904, 0.578, 21.703], [-11.745, 3.466, 21.463], [-1.921, 3.36, 21.686], [-11.739, 0.692, 21.472], [-17.338, 4.881, 22.004], [-7.434, 1.973, 21.879], [-14.052, 4.896, 21.857], [-4.167, 1.926, 21.981]]}}, {"contact_face": "(100)", "contact_strains_percent": [5.9, 2.5], "area_angstrom2": 108.7, "formula": "Ge63Hf47Ni24Si62", "electron_barrier_eV": 0.8, "hole_barrier_eV": 0.23, "interface_energy_J_per_m2": 0.21, "rough_electron_barriers_at_the_semiconductors_upper_and_lower_faces_from_the_field_in_its_middle_eV": [1.04, 0.56], "depth_of_the_deepest_atom_whose_bonding_differs_from_the_bulks_angstrom": 4.1, "k_mesh": [6, 2, 1], "largest_force_eV_per_angstrom": 0.054, "relaxation_settled": true, "thickest_mixed_layer_angstrom": 2.7, "contact_atoms": 71, "contact_atoms_over_3.6_angstrom_from_the_semiconductors": 32, "structure_from_the_learned_potential": {"lattice_angstrom": [[0.0, 5.545, 0.0], [-19.603, 0.0, 0.0], [-6.494, -1.72, 35.547]], "species": ["Ni", "Ni", "Ni", "Ni", "Ni", "Ni", "Hf", "Hf", "Hf", "Hf", "Hf", "Hf", "Hf", "Hf", "Hf", "Hf", "Hf", "Hf", "Ni", "Ni", "Ni", "Ni", "Ni", "Ge", "Ni", "Si", "Ge", "Ge", "Si", "Ge", "Si", "Si", "Si", "Ge", "Ge", "Si", "Si", "Hf", "Hf", "Ge", "Ge", "Si", "Si", "Si", "Si", "Ge", "Ge", "Si", "Ge", "Ge", "Ge", "Si", "Si", "Si", "Si", "Si", "Ge", "Ge", "Ge", "Ge", "Ge", "Si", "Si", "Si", "Si", "Si", "Ge", "Ge", "Ge", "Ge", "Ge", "Si", "Si", "Si", "Si", "Si", "Ge", "Ge", "Ge", "Ge", "Ge", "Si", "Si", "Si", "Si", "Si", "Ge", "Ge", "Ge", "Ge", "Ge", "Si", "Si", "Si", "Si", "Si", "Ge", "Ge", "Ge", "Ge", "Ge", "Si", "Si", "Si", "Si", "Si", "Ge", "Ge", "Ge", "Ge", "Ge", "Si", "Si", "Si", "Si", "Si", "Ge", "Ge", "Ge", "Ge", "Ge", "Ge", "Ge", "Si", "Si", "Si", "Ge", "Ge", "Ge", "Si", "Si", "Si", "Ge", "Ge", "Ge", "Si", "Ge", "Ge", "Ge", "Si", "Si", "Hf", "Si", "Si", "Ge", "Ge", "Si", "Hf", "Hf", "Hf", "Ge", "Si", "Si", "Hf", "Hf", "Hf", "Ge", "Hf", "Hf", "Si", "Ni", "Ni", "Ni", "Ni", "Ni", "Ni", "Hf", "Hf", "Hf", "Hf", "Hf", "Hf", "Hf", "Hf", "Hf", "Hf", "Hf", "Hf", "Ni", "Ni", "Ni", "Ni", "Ni", "Ni", "Hf", "Hf", "Hf", "Hf", "Hf", "Hf", "Hf", "Hf", "Hf", "Hf", "Hf", "Hf"], "cartesian_positions_angstrom": [[-10.206, 3.229, -15.151], [-10.199, 0.452, -15.122], [-16.766, 0.457, -15.022], [-3.683, 0.409, -15.047], [-16.762, 3.221, -14.993], [-3.702, 3.174, -15.006], [-14.455, 4.647, -14.18], [-5.94, 1.785, -14.183], [-1.487, 4.577, -14.094], [-19.039, 1.806, -14.121], [-12.416, 1.818, -14.146], [-7.999, 4.62, -14.117], [-11.26, 4.572, -13.115], [-9.147, 1.884, -13.152], [-15.531, 1.886, -12.93], [-17.816, 4.573, -12.919], [-4.781, 4.552, -12.944], [-2.719, 1.765, -12.814], [-0.313, 3.223, -11.772], [-13.455, 3.248, -11.717], [-0.38, 0.4, -11.706], [-13.208, 0.444, -11.758], [-6.916, 3.166, -11.807], [-15.28, 4.79, -11.709], [-7.382, 0.48, -11.732], [-5.285, 1.488, -11.688], [-2.341, 4.482, -11.576], [-17.997, 1.767, -11.683], [-9.014, 4.385, -11.616], [-11.422, 1.972, -11.598], [-11.973, 4.6, -10.462], [-18.884, 4.646, -10.173], [-6.036, 4.752, -10.429], [-9.134, 2.174, -10.275], [-1.524, 1.813, -10.152], [-14.124, 1.659, -10.124], [-3.813, 0.31, -10.071], [-16.382, 3.11, -9.963], [-4.081, 3.056, -9.92], [-16.542, 0.383, -9.691], [-7.384, 0.695, -9.142], [-6.062, 2.559, -8.072], [-13.79, 2.712, -8.001], [-9.783, 2.859, -7.979], [-1.874, 2.783, -7.934], [-11.818, 4.127, -8.07], [0.074, 4.163, -7.868], [-17.674, 2.666, -7.728], [-3.863, 4.267, -7.71], [-15.707, 4.192, -7.643], [-7.836, 4.217, -7.725], [-11.759, -0.03, -6.011], [-7.836, 0.033, -5.806], [-3.92, 0.082, -5.816], [-0.009, -0.015, -5.897], [-15.645, 0.055, -5.795], [-13.692, 1.415, -5.938], [-9.807, 1.413, -5.976], [-5.894, 1.438, -5.906], [-1.931, 1.417, -5.927], [-17.649, 1.328, -5.801], [-9.802, 2.772, -3.921], [-5.881, 2.772, -3.921], [-1.96, 2.772, -3.921], [-17.643, 2.772, -3.921], [-13.722, 2.772, -3.921], [-11.762, 4.158, -3.921], [-7.841, 4.158, -3.921], [-3.921, 4.158, -3.921], [0.0, 4.158, -3.921], [-15.682, 4.158, -3.921], [-7.841, 0.0, -1.96], [-3.921, 0.0, -1.96], [0.0, 0.0, -1.96], [-15.682, 0.0, -1.96], [-11.762, 0.0, -1.96], [-9.802, 1.386, -1.96], [-5.881, 1.386, -1.96], [-1.96, 1.386, -1.96], [-17.643, 1.386, -1.96], [-13.722, 1.386, -1.96], [-5.881, 2.772, 0.0], [-1.96, 2.772, 0.0], [-17.643, 2.772, 0.0], [-13.722, 2.772, 0.0], [-9.802, 2.772, 0.0], [-7.841, 4.158, 0.0], [-3.921, 4.158, 0.0], [0.0, 4.158, 0.0], [-15.682, 4.158, 0.0], [-11.762, 4.158, 0.0], [-3.921, 0.0, 1.96], [0.0, 0.0, 1.96], [-15.682, 0.0, 1.96], [-11.762, 0.0, 1.96], [-7.841, 0.0, 1.96], [-5.881, 1.386, 1.96], [-1.96, 1.386, 1.96], [-17.643, 1.386, 1.96], [-13.722, 1.386, 1.96], [-9.802, 1.386, 1.96], [-1.96, 2.772, 3.921], [-17.643, 2.772, 3.921], [-13.722, 2.772, 3.921], [-9.802, 2.772, 3.921], [-5.881, 2.772, 3.921], [-3.921, 4.158, 3.921], [0.0, 4.158, 3.921], [-15.682, 4.158, 3.921], [-11.762, 4.158, 3.921], [-7.841, 4.158, 3.921], [0.021, -0.084, 5.875], [-15.644, 0.005, 5.829], [-11.79, 0.027, 5.934], [-7.848, 0.036, 5.926], [-3.94, -0.025, 5.947], [-1.967, 1.319, 5.834], [-17.625, 1.306, 5.789], [-13.718, 1.482, 5.978], [-9.83, 1.407, 5.873], [-5.881, 1.426, 5.977], [-15.797, 4.195, 7.778], [-19.526, 3.81, 7.658], [-9.905, 2.904, 7.748], [-5.846, 2.908, 7.957], [-2.05, 2.724, 7.754], [-7.901, 4.22, 7.922], [-11.739, 4.459, 8.077], [-3.864, 4.282, 8.047], [-13.68, 2.992, 7.965], [-17.479, 2.482, 7.866], [-16.888, 0.465, 9.089], [-19.237, 5.492, 9.378], [-1.978, 1.088, 9.49], [-9.911, 1.694, 9.776], [-8.265, -0.096, 10.066], [-5.765, 2.362, 10.352], [-15.359, 0.609, 10.865], [-13.398, 2.074, 10.225], [-17.936, 2.927, 10.864], [-13.608, 4.41, 11.091], [-3.419, 4.576, 10.858], [-6.129, 4.824, 10.871], [-20.043, 1.816, 11.204], [-0.636, 4.289, 11.28], [-9.784, 3.781, 11.192], [-3.561, 1.689, 11.567], [-11.427, 0.328, 11.572], [-15.764, 3.041, 12.282], [-17.892, 5.754, 12.038], [-5.189, 5.667, 12.905], [-8.606, 2.516, 12.874], [-2.252, 3.084, 12.979], [-5.855, 2.91, 13.053], [-8.058, 5.328, 13.024], [-1.526, 0.333, 13.326], [-12.619, 4.071, 13.361], [-14.736, 0.217, 13.474], [-18.946, 2.969, 13.451], [-12.408, 1.782, 13.594], [-10.22, 4.11, 13.812], [-3.723, 1.626, 14.167], [-3.698, 4.35, 14.183], [-10.169, 1.285, 14.004], [-16.755, 4.371, 14.3], [-16.742, 1.617, 14.332], [-14.429, 2.903, 15.256], [-18.929, 5.75, 15.354], [-7.953, 2.908, 15.41], [-5.961, 5.648, 15.47], [-1.531, 2.943, 15.531], [-12.374, 5.604, 15.558], [-11.178, 2.801, 16.134], [-4.761, 2.892, 16.306], [-17.816, 2.975, 16.369], [-9.15, 5.609, 16.176], [-2.658, 5.728, 16.351], [-15.609, 5.683, 16.394], [-13.422, 1.552, 17.387], [-6.962, 1.489, 17.42], [-20.02, 1.513, 17.434], [-13.418, 4.173, 17.395], [-6.95, 4.252, 17.428], [-20.02, 4.355, 17.422], [-9.124, 2.852, 18.393], [-2.634, 2.894, 18.481], [-15.61, 2.894, 18.396], [-11.21, 5.649, 18.416], [-4.774, 5.663, 18.48], [-17.808, 5.686, 18.394], [-14.545, 5.672, 19.372], [-8.114, 5.622, 19.44], [-1.544, 5.668, 19.449], [-12.252, 2.86, 19.408], [-5.79, 2.887, 19.458], [-18.849, 2.916, 19.368]]}, "structure_relaxed_in_r2scan": {"lattice_angstrom": [[0.0, 5.545, 0.0], [-19.603, 0.0, 0.0], [-6.518, -1.712, 35.523]], "species": ["Ni", "Ni", "Ni", "Ni", "Ni", "Ni", "Hf", "Hf", "Hf", "Hf", "Hf", "Hf", "Hf", "Hf", "Hf", "Hf", "Hf", "Hf", "Ni", "Ni", "Ni", "Ni", "Ni", "Ge", "Ni", "Si", "Ge", "Ge", "Si", "Ge", "Si", "Si", "Si", "Ge", "Ge", "Si", "Si", "Hf", "Hf", "Ge", "Ge", "Si", "Si", "Si", "Si", "Ge", "Ge", "Si", "Ge", "Ge", "Ge", "Si", "Si", "Si", "Si", "Si", "Ge", "Ge", "Ge", "Ge", "Ge", "Si", "Si", "Si", "Si", "Si", "Ge", "Ge", "Ge", "Ge", "Ge", "Si", "Si", "Si", "Si", "Si", "Ge", "Ge", "Ge", "Ge", "Ge", "Si", "Si", "Si", "Si", "Si", "Ge", "Ge", "Ge", "Ge", "Ge", "Si", "Si", "Si", "Si", "Si", "Ge", "Ge", "Ge", "Ge", "Ge", "Si", "Si", "Si", "Si", "Si", "Ge", "Ge", "Ge", "Ge", "Ge", "Si", "Si", "Si", "Si", "Si", "Ge", "Ge", "Ge", "Ge", "Ge", "Ge", "Ge", "Si", "Si", "Si", "Ge", "Ge", "Ge", "Si", "Si", "Si", "Ge", "Ge", "Ge", "Si", "Ge", "Ge", "Ge", "Si", "Si", "Hf", "Si", "Si", "Ge", "Ge", "Si", "Hf", "Hf", "Hf", "Ge", "Si", "Si", "Hf", "Hf", "Hf", "Ge", "Hf", "Hf", "Si", "Ni", "Ni", "Ni", "Ni", "Ni", "Ni", "Hf", "Hf", "Hf", "Hf", "Hf", "Hf", "Hf", "Hf", "Hf", "Hf", "Hf", "Hf", "Ni", "Ni", "Ni", "Ni", "Ni", "Ni", "Hf", "Hf", "Hf", "Hf", "Hf", "Hf", "Hf", "Hf", "Hf", "Hf", "Hf", "Hf"], "cartesian_positions_angstrom": [[-10.191, 3.211, -15.143], [-10.175, 0.426, -15.085], [-16.748, 0.458, -14.933], [-3.66, 0.413, -15.008], [-16.752, 3.21, -14.92], [-3.676, 3.182, -14.98], [-14.452, 4.617, -14.146], [-5.916, 1.831, -14.217], [-1.46, 4.581, -14.089], [-19.031, 1.819, -14.125], [-12.41, 1.764, -14.162], [-7.978, 4.684, -14.074], [-11.296, 4.528, -13.124], [-9.11, 1.927, -13.147], [-15.486, 1.874, -12.884], [-17.821, 4.57, -12.88], [-4.765, 4.566, -12.93], [-2.719, 1.772, -12.788], [-0.266, 3.264, -11.732], [-13.378, 3.23, -11.666], [-0.365, 0.384, -11.676], [-13.174, 0.404, -11.741], [-6.943, 3.141, -11.728], [-15.255, 4.74, -11.638], [-7.498, 0.506, -11.656], [-5.328, 1.492, -11.69], [-2.329, 4.476, -11.554], [-17.983, 1.756, -11.663], [-9.063, 4.361, -11.571], [-11.401, 1.919, -11.588], [-11.853, 4.628, -10.458], [-18.877, 4.669, -10.111], [-6.022, 4.765, -10.465], [-9.12, 2.088, -10.271], [-1.516, 1.821, -10.16], [-14.125, 1.591, -10.133], [-3.808, 0.314, -10.153], [-16.349, 2.999, -9.923], [-4.056, 3.012, -9.925], [-16.569, 0.271, -9.624], [-7.348, 0.62, -9.084], [-6.09, 2.532, -8.071], [-13.808, 2.722, -8.016], [-9.801, 2.837, -7.979], [-1.891, 2.787, -7.919], [-11.822, 4.139, -8.068], [0.047, 4.179, -7.83], [-17.701, 2.69, -7.712], [-3.858, 4.314, -7.774], [-15.75, 4.203, -7.638], [-7.854, 4.174, -7.696], [-11.77, -0.029, -5.997], [-7.84, 0.021, -5.796], [-3.93, 0.083, -5.813], [-0.022, 0.0, -5.874], [-15.654, 0.067, -5.785], [-13.701, 1.43, -5.946], [-9.811, 1.398, -5.974], [-5.906, 1.44, -5.908], [-1.943, 1.427, -5.919], [-17.661, 1.339, -5.804], [-9.802, 2.772, -3.921], [-5.881, 2.772, -3.921], [-1.96, 2.772, -3.921], [-17.643, 2.772, -3.921], [-13.722, 2.772, -3.921], [-11.762, 4.158, -3.921], [-7.841, 4.158, -3.921], [-3.921, 4.158, -3.921], [0.0, 4.158, -3.921], [-15.682, 4.158, -3.921], [-7.841, 0.0, -1.96], [-3.921, 0.0, -1.96], [0.0, 0.0, -1.96], [-15.682, 0.0, -1.96], [-11.762, 0.0, -1.96], [-9.802, 1.386, -1.96], [-5.881, 1.386, -1.96], [-1.96, 1.386, -1.96], [-17.643, 1.386, -1.96], [-13.722, 1.386, -1.96], [-5.881, 2.772, 0.0], [-1.96, 2.772, 0.0], [-17.643, 2.772, 0.0], [-13.722, 2.772, 0.0], [-9.802, 2.772, 0.0], [-7.841, 4.158, 0.0], [-3.921, 4.158, 0.0], [0.0, 4.158, 0.0], [-15.682, 4.158, 0.0], [-11.762, 4.158, 0.0], [-3.921, 0.0, 1.96], [0.0, 0.0, 1.96], [-15.682, 0.0, 1.96], [-11.762, 0.0, 1.96], [-7.841, 0.0, 1.96], [-5.881, 1.386, 1.96], [-1.96, 1.386, 1.96], [-17.643, 1.386, 1.96], [-13.722, 1.386, 1.96], [-9.802, 1.386, 1.96], [-1.96, 2.772, 3.921], [-17.643, 2.772, 3.921], [-13.722, 2.772, 3.921], [-9.802, 2.772, 3.921], [-5.881, 2.772, 3.921], [-3.921, 4.158, 3.921], [0.0, 4.158, 3.921], [-15.682, 4.158, 3.921], [-11.762, 4.158, 3.921], [-7.841, 4.158, 3.921], [0.028, -0.09, 5.867], [-15.634, -0.009, 5.812], [-11.784, 0.027, 5.934], [-7.836, 0.045, 5.904], [-3.93, -0.033, 5.943], [-1.958, 1.31, 5.829], [-17.613, 1.28, 5.764], [-13.716, 1.477, 5.979], [-9.825, 1.405, 5.868], [-5.871, 1.424, 5.968], [-15.803, 4.164, 7.758], [-19.499, 3.769, 7.618], [-9.894, 2.92, 7.727], [-5.838, 2.891, 7.955], [-2.032, 2.72, 7.748], [-7.89, 4.228, 7.89], [-11.745, 4.452, 8.076], [-3.864, 4.272, 8.028], [-13.69, 2.984, 7.969], [-17.461, 2.449, 7.822], [-16.861, 0.426, 9.019], [-19.191, 5.432, 9.338], [-1.959, 1.078, 9.476], [-9.869, 1.718, 9.748], [-8.261, -0.08, 10.034], [-5.795, 2.39, 10.408], [-15.443, 0.66, 10.865], [-13.438, 2.079, 10.248], [-17.959, 3.007, 10.772], [-13.656, 4.427, 11.046], [-3.412, 4.634, 10.799], [-6.108, 4.92, 10.856], [-20.023, 1.849, 11.166], [-0.644, 4.37, 11.325], [-9.71, 3.814, 11.131], [-3.605, 1.739, 11.565], [-11.448, 0.309, 11.44], [-15.812, 3.088, 12.252], [-17.915, 5.791, 12.175], [-5.206, 5.706, 12.94], [-8.621, 2.549, 12.853], [-2.311, 3.131, 12.984], [-5.852, 2.969, 13.119], [-8.064, 5.367, 13.114], [-1.572, 0.412, 13.372], [-12.6, 4.062, 13.331], [-14.711, 0.224, 13.486], [-19.023, 2.993, 13.488], [-12.368, 1.74, 13.527], [-10.217, 4.115, 13.824], [-3.777, 1.669, 14.203], [-3.733, 4.401, 14.236], [-10.146, 1.293, 13.977], [-16.769, 4.408, 14.299], [-16.74, 1.67, 14.35], [-14.421, 2.884, 15.265], [-18.957, 5.786, 15.378], [-7.963, 2.866, 15.412], [-5.97, 5.663, 15.504], [-1.563, 2.994, 15.555], [-12.389, 5.599, 15.548], [-11.135, 2.817, 16.118], [-4.717, 2.918, 16.395], [-17.818, 2.998, 16.372], [-9.178, 5.603, 16.211], [-2.699, 5.757, 16.432], [-15.638, 5.685, 16.401], [-13.416, 1.528, 17.404], [-6.972, 1.51, 17.474], [-20.041, 1.543, 17.448], [-13.438, 4.191, 17.411], [-6.964, 4.243, 17.472], [-20.035, 4.357, 17.448], [-9.173, 2.866, 18.386], [-2.647, 2.901, 18.494], [-15.64, 2.875, 18.386], [-11.236, 5.663, 18.392], [-4.768, 5.668, 18.496], [-17.816, 5.673, 18.373], [-14.593, 5.641, 19.342], [-8.154, 5.64, 19.42], [-1.568, 5.676, 19.455], [-12.26, 2.884, 19.385], [-5.774, 2.889, 19.46], [-18.86, 2.903, 19.363]]}}], "notes_on_the_results": {"notes": ["at hole barriers under 0.13 eV the Fermi level is inside r²SCAN's own valence band, whose holes may hold the barrier up", "in all of its cells the two crystals have mixed, so the interface isn't abrupt: the barrier there is that of the mixed layer found, and not of the contact's own crystal and face, and the interface energy includes the heat of that reaction, as far as this thin cell and short search let it go", "the search could add or remove atoms at the chemical potentials given, as if from a reservoir, and the interface energy includes what that gained; had the two crystals been their only source, with pure elements left over, the same cells would give 0.17 J/m², or less if those elements reacted in turn"]}, "run_times": ["structure search with the learned potential PET-MAD, 3 runs (196 to 223 atoms): 931 to 1,132 s each on 16 vCPUs (AMD EPYC).", "r²SCAN relaxation in our DFT code, 2 runs (216 to 223 atoms): 509 to 561 s each on 60 vCPUs (Intel Xeon).", "r²SCAN single point in our DFT code (223 atoms): 1,853 s on 60 vCPUs (Intel Xeon).", "r²SCAN single point in our DFT code, 2 runs (196 to 216 atoms): 455 to 635 s each on 60 vCPUs (AMD EPYC, Intel Xeon).", "r²SCAN relaxation in our DFT code (196 atoms): 743 s on 16 vCPUs (Intel Xeon)."]}